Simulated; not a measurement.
{"formula": "Sc2PtAu", "space_group": "Fm-3m", "property": "Mössbauer parameters", "of": {"nucleus": "197Au"}, "method": {"name": "r²SCAN", "program": "dft", "known_error": "In our tests on ten salts, and no alloy, its splittings missed the measured ones by 0.4 mm/s on average, and by as much where they were small."}, "notes": ["The parameters are for atoms at rest. They are calculated with harder PAW data than usual. Velocities are for the γ ray of 77.3 keV.", "The line was fitted to shifts from −1.47 to +2.45 mm/s, so one outside that range may be further off.", "The values leave out spin–orbit coupling."], "caution": "The crystal's structure or ground state is in some doubt; see the notes after the results.", "values": {"sites": {"Au": {"isomer_shift_mm_per_s": null, "quadrupole_splitting_mm_per_s": 0}}}, "structure": {"cell": {"a": 6.666}, "sites": [["Sc", "8c", 0.25, 0.25, 0.25], ["Pt", "4a", 0, 0, 0], ["Au", "4b", 0.5, 0.5, 0.5]], "relaxed_in": "r²SCAN", "starting_structure": "a calculated one from the Alexandria database"}, "ground_state": {"method": "r²SCAN", "program": "dft", "energy_above_hull_meV_per_atom": 18, "magnetic_order": "none"}, "notes_on_the_results": {"notes": ["At Au the isomer shift comes out as +5.80 mm/s.", "By Löwdin's projections, Au's d orbitals hold 9.59 electrons. These counts move charge from anions to cations, so they compare only between sites with like neighbours, and to about 0.03 electron.", "The isomer shift is against a source in Pt, from the density at the nucleus by a straight line that is fitted to the measured shifts of 12 sites. It misses those by nearly a fifth of their range, so the shift isn't given as a value.", "The remaining notes are on the crystal's structure and ground state.", "Another structure of this formula, one built by analogy with a form of Er₂PtAu, in space group Pmc2_1, lies 10 meV per atom below the crystal."]}, "run_times": {"this_property": ["r²SCAN single point with electric field gradients, 2 runs (4 atoms, 800 eV cutoff): 25 s (17×17×17 k-mesh) and 64 s (24×24×24 k-mesh) on 4 vCPUs (Intel Xeon).", "r²SCAN single point (4 atoms, 14×14×14 k-mesh): 14 s on 4 vCPUs (Intel Xeon).", "Together these used 6.9 vCPU-minutes."]}}